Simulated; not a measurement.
{"material": "amorphous SiO₂/largely crystalline HfO₂ with an oxide layer of 50% Tb and 50% Zr", "family": "dipole layers between amorphous silica and largely crystalline hafnia", "design": {"dopant": "Zr", "codopant": "Tb", "share": 50}, "added_cations_1e14_per_cm2": {"Tb": 3.63, "Zr": 3.63}, "method": "Learned potentials made this structure. NEP89 quenched the two films, and PET-MAD relaxed them, and then, with every mass set to 25 u, melted the middle of the stack at 5000 K, held it at 3200 K for 4.5 ps, cooled it to 1400 K in 9 ps and then to 100 K, and relaxed it. r²SCAN in our DFT code at 500 eV (PAW, Γ point, dipole correction) then relaxed it for up to 12 steps, towards 0.12 eV/Å. Atoms tagged 0 stayed where the potentials put them, and those tagged 2 moved as one body. The undoped stacks' and crystalline oxides' values were calculated beforehand in our DFT code, with the same PAW files. A threshold shift is the vacuum step of a blank, which is the same stack with a layer of HfO₂, less this stack's. The learned potential is poor for open 4f shells, so it melted Y in place of Tb, and only the DFT relaxation tells the two apart. There Tb is trivalent, with its 4f electrons held in the core, so their levels are left out of the gap.", "check_against_measurements": "This method missed its check: for six elements, differences between mean shifts were 0.32 V off, where 0.25 was allowed and predicting no change gives 0.44. That supports a large change's direction, and not its size. The other quantities are unchecked. No measured shift was compared for Tb. No measured shift was compared for Zr.", "limits": "There is no silicon channel, gate metal or fixed charge, and the layer was put at the interface by hand. The potentials have no explicit long-range electrostatics. PET-MAD's energies favour large dipoles more than r²SCAN's do, so it probably exaggerates differences between layers. The slab's free faces can set its gap. The melt's height is fixed by an assumed volume for each oxide, which the added thickness mostly repeats.", "note": "This is one small glass. Its step scatters from glass to glass by 0.6 to 1.2 V, depending on the layer, so only the mean of many is a prediction. A state's shares are as our DFT code divides it among the atoms, and another division would give other shares.", "caution": "Some of these results are doubtful; see the notes after them.", "zero_of_the_shifts": "The blank only adds HfO₂ to HfO₂, which should shift nothing, yet its vacuum step lies 0.26 ± 0.05 V from that of the stack with no layer, for an unknown cause. So the zero of these shifts is unsure by about that much, and those from the blank were mostly more negative than the measured ones.", "threshold_shift_of_all_cells_V": {"mean": -0.348, "standard_error": 0.06, "cells": 125, "mean_from_the_stack_with_no_layer": -0.085}, "r2SCAN": {"vacuum_step_hafnia_less_silica_eV": -2.432, "slab_gap_eV": 3.121, "highest_filled_state_shares": {"Si": 0.04, "O": 0.96, "Hf": 0.0, "Tb": 0.0, "Zr": 0.0}, "lowest_empty_state_shares": {"Si": 0.0, "O": 0.4, "Hf": 0.59, "Tb": 0.0, "Zr": 0.0}, "threshold_shift_V": 1.059, "largest_force_left_eV_per_angstrom": 0.096, "dopants": {"Tb": {"effective_coordination_number": 5.55, "oxygen_bond_angstrom": 2.297, "share_of_its_oxygens_on_Si": 0.4, "share_of_its_oxygens_on_Hf": 0.45}, "Zr": {"effective_coordination_number": 4.63, "oxygen_bond_angstrom": 2.055, "share_of_its_oxygens_on_Si": 0.35, "share_of_its_oxygens_on_Hf": 0.41}}, "Si_O_Si_bridges": 43, "oxygens_on_one_Si": 10, "O_O_bonds": 0}, "structure_from_the_learned_potentials": {"cell_angstrom": [10.5, 10.5, 29.0], "elements": "Si Si Si O Si O Si O O O O Si Si Si Si O O Si O Si Si O O Si O Si O O Si O O Si O Si O Si Si O Si Si Si O O O O O O O O Si O O O O Si O O O O O O O O O O O O O O O O O O Hf Hf O O O O O O O O O Hf O O O O O O O O Hf O O O Hf O Hf O O Hf O Hf Hf Hf O O O Hf O O Hf Hf O O Hf O O Hf Hf O O O Hf Hf O O Hf Hf O Hf O O O O Hf Hf O O Hf O O Tb O Zr O O Tb O O Zr Tb O O O O Tb Zr O O O Zr O O", "tags": "1011110001110111010111011010011010000100011100000101010010010000010101112111121121112221222121112212112211222222221122221121211112112121121212211111111111111111111111", "positions_angstrom": [[2.954, 6.853, 12.705], [4.583, 10.281, 6.074], [4.512, 6.116, 10.436], [0.433, 10.372, 11.752], [8.057, 10.146, 13.175], [8.522, 4.133, 9.971], [7.96, 3.932, 8.459], [3.571, 0.845, 5.316], [2.392, 4.998, 7.578], [3.065, 3.654, 14.385], [5.743, 6.791, 9.628], [8.424, 5.308, 11.111], [2.43, 1.911, 5.833], [2.918, 1.558, 11.485], [5.197, 2.978, 10.353], [2.844, 1.062, 9.904], [4.439, 0.126, 7.676], [1.972, 3.962, 13.201], [9.932, 1.533, 7.332], [9.607, 4.824, 13.759], [9.686, 10.041, 10.736], [4.332, 6.876, 11.877], [4.771, 2.489, 8.854], [1.562, 9.732, 12.742], [4.697, 4.524, 10.508], [3.667, 1.329, 8.478], [3.145, 6.452, 9.648], [2.744, 3.464, 5.404], [8.448, 7.494, 6.63], [7.111, 5.107, 11.989], [4.379, 2.229, 11.592], [3.612, 7.319, 6.361], [2.278, 5.396, 12.461], [7.721, 10.218, 5.892], [0.664, 5.128, 5.712], [2.115, 6.365, 8.409], [6.062, 6.389, 8.099], [8.526, 3.729, 14.116], [2.249, 4.91, 5.953], [8.604, 1.15, 8.185], [9.87, 1.815, 5.728], [1.923, 2.732, 12.107], [10.291, 8.739, 10.029], [8.711, 6.675, 10.246], [9.361, 3.34, 5.391], [0.924, 1.578, 5.263], [7.606, 2.42, 8.001], [9.434, 7.773, 7.908], [8.337, 8.736, 5.59], [9.889, 7.333, 9.369], [4.711, 6.505, 7.239], [6.672, 2.594, 10.715], [7.852, 10.403, 7.505], [8.407, 9.669, 11.678], [9.651, 4.77, 6.134], [9.295, 4.494, 7.707], [0.679, 6.39, 9.14], [6.132, 10.405, 5.547], [3.072, 6.178, 5.304], [9.683, 5.222, 12.17], [4.128, 8.732, 5.774], [7.008, 7.414, 7.324], [8.808, 6.131, 5.8], [6.715, 4.896, 8.089], [2.352, 7.602, 7.37], [9.233, 0.629, 13.732], [8.712, 0.802, 5.149], [2.819, 0.242, 12.453], [2.51, 1.845, 7.46], [9.176, 0.676, 9.666], [7.605, 0.743, 16.036], [0.618, 4.239, 14.042], [8.637, 1.67, 23.778], [3.207, 6.897, 19.776], [8.265, 10.468, 19.761], [9.825, 6.892, 18.239], [7.171, 1.713, 19.965], [8.607, 3.42, 21.823], [9.464, 6.207, 14.703], [9.716, 1.655, 20.145], [0.952, 8.656, 23.851], [4.478, 8.621, 20.22], [7.198, 5.154, 19.894], [1.655, 3.311, 18.107], [4.761, 5.158, 22.308], [8.64, 8.662, 23.787], [8.604, 10.409, 21.831], [1.968, 5.298, 19.634], [5.881, 3.411, 22.011], [3.391, 1.662, 23.79], [8.61, 6.92, 21.822], [4.456, 1.698, 20.06], [0.637, 6.914, 22.022], [3.029, 3.407, 19.641], [4.291, 3.572, 18.046], [9.738, 5.134, 20.15], [3.392, 8.653, 23.778], [7.351, 6.911, 23.404], [1.597, 10.424, 18.165], [10.017, 5.166, 22.309], [4.389, 7.037, 18.117], [6.043, 8.42, 16.453], [7.345, 3.415, 23.404], [3.358, 6.891, 21.83], [8.407, 6.824, 19.722], [3.002, 10.324, 19.71], [10.017, 8.661, 22.321], [3.351, 10.415, 21.833], [3.352, 3.402, 21.824], [3.39, 5.149, 23.784], [10.017, 1.663, 22.316], [0.95, 1.664, 23.846], [0.947, 5.164, 23.842], [7.348, 10.413, 23.412], [5.815, 8.665, 18.538], [7.102, 6.831, 18.054], [0.629, 3.413, 22.025], [2.102, 10.409, 23.421], [6.201, 8.659, 23.836], [0.63, 10.411, 22.038], [8.292, 3.417, 19.688], [5.75, 5.171, 18.361], [6.196, 5.162, 23.833], [9.958, 8.684, 16.304], [8.637, 5.17, 23.775], [0.454, 5.014, 18.264], [5.66, 1.655, 18.446], [4.304, 9.629, 15.083], [0.517, 1.284, 16.324], [2.1, 6.905, 23.415], [0.267, 8.773, 18.345], [1.923, 8.431, 19.594], [4.76, 1.663, 22.314], [9.77, 8.736, 20.117], [6.198, 1.668, 23.837], [1.956, 1.636, 19.916], [6.773, 3.387, 18.108], [4.768, 8.657, 22.311], [0.437, 1.702, 18.424], [5.876, 10.412, 22.027], [9.535, 10.464, 18.159], [2.101, 3.409, 23.413], [5.883, 6.908, 22.013], [4.515, 5.172, 20.099], [6.999, 3.035, 12.8], [7.268, 8.593, 19.952], [5.896, 0.545, 15.102], [1.932, 8.123, 12.433], [1.208, 9.705, 14.343], [0.968, 7.26, 15.176], [6.763, 10.44, 18.329], [6.687, 0.548, 13.215], [9.503, 0.196, 15.635], [8.071, 7.48, 15.909], [9.618, 3.4, 18.145], [7.924, 8.994, 14.334], [5.719, 2.629, 14.575], [1.258, 5.853, 16.718], [2.567, 0.042, 16.097], [4.453, 3.559, 15.761], [5.223, 5.391, 16.239], [4.558, 1.548, 16.492], [3.19, 6.93, 14.333], [4.201, 7.683, 15.955], [2.413, 8.376, 16.572], [4.276, 10.188, 18.211]]}, "structure_after_r2SCAN": {"cell_angstrom": [10.5, 10.5, 29.0], "elements": "Si Si Si O Si O Si O O O O Si Si Si Si O O Si O Si Si O O Si O Si O O Si O O Si O Si O Si Si O Si Si Si O O O O O O O O Si O O O O Si O O O O O O O O O O O O O O O O O O Hf Hf O O O O O O O O O Hf O O O O O O O O Hf O O O Hf O Hf O O Hf O Hf Hf Hf O O O Hf O O Hf Hf O O Hf O O Hf Hf O O O Hf Hf O O Hf Hf O Hf O O O O Hf Hf O O Hf O O Tb O Zr O O Tb O O Zr Tb O O O O Tb Zr O O O Zr O O", "tags": "1011110001110111010111011010011010000100011100000101010010010000010101112111121121112221222121112212112211222222221122221121211112112121121212211111111111111111111111", "positions_angstrom": [[2.895, 6.928, 12.493], [4.583, 10.281, 6.074], [4.544, 6.151, 10.402], [0.326, 10.437, 11.623], [7.853, 9.998, 12.842], [8.519, 4.076, 9.983], [7.96, 3.932, 8.459], [3.571, 0.845, 5.316], [2.392, 4.998, 7.578], [3.196, 3.755, 14.048], [5.777, 6.836, 9.62], [8.497, 5.251, 11.12], [2.43, 1.911, 5.833], [2.816, 1.656, 11.411], [5.185, 2.993, 10.362], [2.797, 1.062, 9.875], [4.439, 0.126, 7.676], [1.999, 4.116, 12.996], [9.932, 1.533, 7.332], [9.701, 4.83, 13.733], [9.641, 9.99, 10.603], [4.358, 6.954, 11.824], [4.771, 2.489, 8.854], [1.468, 9.801, 12.567], [4.793, 4.574, 10.485], [3.667, 1.329, 8.478], [3.164, 6.472, 9.634], [2.744, 3.464, 5.404], [8.448, 7.494, 6.63], [7.272, 4.977, 12.099], [4.259, 2.325, 11.551], [3.612, 7.319, 6.361], [2.263, 5.48, 12.131], [7.721, 10.218, 5.892], [0.664, 5.128, 5.712], [2.115, 6.365, 8.409], [6.062, 6.389, 8.099], [8.855, 3.57, 14.132], [2.249, 4.91, 5.953], [8.604, 1.15, 8.185], [9.87, 1.815, 5.728], [1.779, 2.834, 11.99], [10.351, 8.704, 9.975], [8.743, 6.625, 10.254], [9.361, 3.34, 5.391], [0.924, 1.578, 5.263], [7.606, 2.42, 8.001], [9.434, 7.773, 7.908], [8.337, 8.736, 5.59], [9.9, 7.294, 9.349], [4.711, 6.505, 7.239], [6.635, 2.517, 10.716], [7.852, 10.403, 7.505], [8.299, 9.496, 11.387], [9.651, 4.77, 6.134], [9.295, 4.494, 7.707], [0.683, 6.348, 9.14], [6.132, 10.405, 5.547], [3.072, 6.178, 5.304], [9.801, 5.162, 12.128], [4.128, 8.732, 5.774], [7.008, 7.414, 7.324], [8.808, 6.131, 5.8], [6.715, 4.896, 8.089], [2.352, 7.602, 7.37], [8.811, 0.794, 13.237], [8.712, 0.802, 5.149], [2.682, 0.377, 12.43], [2.51, 1.845, 7.46], [9.168, 0.702, 9.644], [7.559, 0.584, 15.671], [0.819, 4.591, 14.037], [8.323, 1.769, 23.408], [2.887, 6.977, 19.368], [7.99, 10.581, 19.383], [9.298, 6.991, 17.803], [6.868, 1.823, 19.624], [8.292, 3.52, 21.453], [9.372, 6.185, 14.642], [9.413, 1.764, 19.776], [0.638, 8.755, 23.481], [4.17, 8.707, 19.844], [6.902, 5.233, 19.531], [1.335, 3.484, 17.76], [4.447, 5.257, 21.938], [8.326, 8.761, 23.417], [8.29, 10.508, 21.461], [1.65, 5.354, 19.441], [5.567, 3.51, 21.641], [3.077, 1.762, 23.42], [8.295, 7.019, 21.452], [4.144, 1.793, 19.732], [0.322, 7.013, 21.652], [2.733, 3.516, 19.267], [4.024, 3.632, 17.68], [9.44, 5.278, 19.793], [3.078, 8.752, 23.408], [7.036, 7.01, 23.034], [1.302, 10.496, 17.83], [9.703, 5.265, 21.939], [4.114, 7.141, 17.732], [5.9, 8.675, 16.075], [7.031, 3.515, 23.034], [3.043, 6.991, 21.46], [8.042, 6.958, 19.382], [2.69, 10.419, 19.352], [9.703, 8.76, 21.95], [3.037, 10.514, 21.463], [3.038, 3.501, 21.454], [3.076, 5.248, 23.414], [9.703, 1.763, 21.946], [0.636, 1.763, 23.476], [0.633, 5.263, 23.472], [7.034, 10.512, 23.042], [5.526, 8.802, 18.201], [6.699, 6.996, 17.784], [0.315, 3.513, 21.655], [1.787, 10.508, 23.051], [5.887, 8.758, 23.465], [0.316, 10.51, 21.668], [7.99, 3.502, 19.311], [5.462, 5.272, 18.012], [5.882, 5.261, 23.463], [9.857, 8.771, 16.015], [8.323, 5.269, 23.404], [0.149, 5.15, 18.053], [5.36, 1.774, 18.137], [4.064, 9.686, 14.716], [0.305, 1.365, 15.965], [1.786, 7.004, 23.044], [0.003, 8.823, 18.003], [1.629, 8.523, 19.275], [4.446, 1.762, 21.943], [9.462, 8.772, 19.767], [5.884, 1.768, 23.467], [1.654, 1.749, 19.508], [6.498, 3.469, 17.724], [4.454, 8.756, 21.941], [0.14, 1.808, 18.026], [5.562, 10.512, 21.657], [9.289, 10.526, 17.845], [1.787, 3.509, 23.042], [5.568, 7.007, 21.643], [4.204, 5.281, 19.725], [7.394, 2.767, 12.722], [6.949, 8.744, 19.625], [5.76, 0.4, 14.877], [1.915, 8.23, 12.236], [0.94, 9.76, 14.114], [0.84, 7.335, 14.951], [6.471, 10.576, 17.969], [6.354, 0.1, 12.978], [9.405, 0.204, 15.124], [7.965, 7.517, 15.748], [9.323, 3.518, 17.799], [8.168, 8.93, 14.026], [5.878, 2.527, 14.302], [1.1, 6.391, 16.875], [2.396, 0.199, 15.808], [4.606, 3.579, 15.367], [5.204, 5.447, 15.926], [4.446, 1.595, 16.128], [3.019, 6.916, 14.13], [4.039, 7.836, 15.617], [2.305, 8.553, 16.226], [3.967, 10.324, 17.854]]}, "notes_on_the_results": {"known_limit": "Where our DFT code holds a lanthanide's 4f shell in the core, it uses pslibrary's PAW files with an added f projector. That projector was set by agreement with VASP, so a repeat in VASP isn't wholly independent. "}, "run_times": ["melt and quench of 2 cells with the learned potential PET-MAD, 64 runs (166 atoms): 2,493 to 5,575 s each on 4 vCPUs (AMD EPYC, Intel Xeon).", "r²SCAN relaxation in our DFT code, 127 runs (166 atoms): 112 to 939 s each on 16 vCPUs (AMD EPYC, Intel Xeon).", "HSE06 single point in our DFT code, 4 runs (166 atoms): 434 to 899 s each on 16 vCPUs (AMD EPYC, Intel Xeon)."]}